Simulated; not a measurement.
{"formula": "Sc3Se4", "space_group": "R-3m", "property": "orbital make-up of the electronic states", "method": {"name": "r²SCAN+rVV10, with Löwdin's projections of the states", "program": "our DFT code", "known_error": "In our tests on 61 crystals, our DFT code and VASP agreed within 0.05 eV on a centre and 1 point on a share nine times in ten, but another choice of orbitals often changes a share by 10 to 60% of itself, and typically moves a centre by 0.1 eV, or by 0.3 for an early metal's d and 0.7 for a metal's p."}, "notes": ["Our DFT code projects the states on free atoms' orbitals, made orthogonal by Löwdin's method, and our own script averages over energy, so counts and shares are approximate.", "A shell's centre is the mean energy of the middle 80% of its filled states, over all its element's atoms, and its marks are the means around their 10% and 90% points. Its count includes its share of the bonds, so a formally empty shell has one too.", "Energies are from the Fermi level, and states are counted down to −17 eV. A shell may have gaps between its marks, so its centre is a mean and needn't be a level. Weight in a distant band can pull a mark far out, and the centre too.", "Densities of states are of both spins, and are converged to about 5%, except beside narrow peaks and in dips. Those at the Fermi level are averaged over about 0.1 eV, so beside a steep edge they take in its tail.", "The rest of the states lies in shells that aren't named, such as most elements' outer s, or in no orbital, as between the atoms. Most metals' empty p shells aren't projected on, so their neighbours' counts and shares take in part of that weight.", "The d shell of Sc is wide enough to take in part of the neighbours' states, so its weight in the filled states and at the Fermi level can be too high.", "These states are calculated without spin–orbit coupling, which would split Se 4p."], "structure": {"cell": {"a": 3.842, "c": 37.99}, "sites": [["Sc", "3a", 0, 0, 0], ["Sc", "6c", 0, 0, 0.2448], ["Se", "6c", 0, 0, 0.1242], ["Se", "6c", 0, 0, 0.3754]], "relaxed_in": "r²SCAN+rVV10", "starting_structure": "a calculated one from the Alexandria database"}, "values": {"filled_shells": {"Sc 3d": {"electrons_per_atom": 1.8, "centre_eV": null, "lower_mark_eV": null, "upper_mark_eV": -0.6}, "Se 4p": {"electrons_per_atom": 4.7, "centre_eV": -4.02, "lower_mark_eV": -6.1, "upper_mark_eV": -2.4}}, "states_at_the_fermi_level_per_eV_per_atom": 0.29, "mean_states_per_eV_per_atom_in_ranges_from_the_fermi_level": {"−1.5 to 0 eV": 0.095, "−0.3 to 0 eV": 0.25, "0 to 0.3 eV": 0.37, "0 to 1.5 eV": 1.0}, "shares_at_the_fermi_level_percent": {"Sc 3d": 83, "Se 4p": 12, "the rest": 5}, "states_at_the_fermi_level_per_eV_per_atom_of_its_element": {"Sc 3d": 0.57, "Se 4p": 0.061}}, "ground_state": {"method": "r²SCAN+rVV10", "program": "our DFT code", "energy_above_hull_meV_per_atom": 105, "magnetic_order": "none"}, "notes_on_the_results": {"notes": ["Part of Sc 3d lies far down, among the s bands, which pull its lower mark down to −9.4 eV, and can pull its centre too, which comes out at −3.65 eV, so neither is given as a value.", "Within 1.5 eV of the Fermi level the density of states, per eV and atom and averaged over about 0.1 eV, is highest (1.93) at +1.30 eV. Unaveraged, it is under 0.002, as in a gap or a very light band, from about −1.69 to −0.74 eV.", "The remaining notes are on the crystal's structure and ground state.", "The crystal lies 105 meV per atom above another structure of this formula, one built by analogy with a form of Sc₃Se₂S₂, in space group C2/m."]}, "run_times": {"this_property": ["Our DFT code, r²SCAN+rVV10 single point with density of states (7 atoms, 11×11×11 k-mesh, 20×20×20 k-mesh for the density of states): 33 s on 16 vCPUs (AMD EPYC)."]}}